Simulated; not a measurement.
{"step": "MoH((CH3)3CN)2Cl* → Mo((CH3)3CN)2Cl* + H*", "face": "Mo(110)", "about": "Part of a network of reactions for the thermal atomic layer deposition of Mo on itself. The slab was cut from the crystal at rev-vdW-DF2's lattice (a = 3.149 Å), and is 6.7 Å thick, with its lowest 50% of atoms held. In rev-vdW-DF2's tests of this slab with Cl, CO and an adatom, a finer k-mesh than the energies' moved an energy of adsorption by up to 0.03 eV (1.5%), a wider cell (where the site was the same) by 0.02 eV (0.8%), and more held layers by 0.02 eV (0.9%), where the percentages are of those energies' mean size. ", "method": "Plane-wave PAW DFT in our DFT code. rev-vdW-DF2 made the structures and vibrations, from starts that learned potentials proposed, and r²SCAN+rVV10, optB88-vdW and RPBE are single points on those structures. optB88-vdW is close kin to rev-vdW-DF2, so their agreement shows little, and RPBE has no dispersion, so it binds large fragments too weakly. A star marks what is adsorbed. Each fragment is alone in its cell on a clean face, where a film that grows is crowded and rough. Energies are electronic, with no zero-point energy unless they say so. The slab is Mo100, with its lowest 50 atoms held, in a cell of 1.75 nm² by 25 Å, with a dipole correction. Its k-mesh is 2×2 shifted for structures and 3×3 for energies, which are extrapolated from a Gaussian smearing of 0.2 eV. Each energy had a search for lower electronic states. rev-vdW-DF2's also tested for a magnet, and the other methods have spin only where it found one. Wavenumbers are with the slab held still, so by the reduced mass the stretch of a bond to one of its atoms is too low, by up to about half where that atom is much the lighter. Reactants and products are each at their lowest found, and apart, from runs that aren't among those timed here. Atoms count as bonded within 1.22 times the sum of their covalent radii plus 0.1 Å, and hollows of different stacking aren't told apart.", "search": "The learned potential PET-MAD began 18 scans and 40 guesses with the bonds half made, and refined the lowest, which it also tried at 24 other places. Another learned potential climbed from 32 copies of the lowest tops. DFT tried 3 of the lowest paths, and a lower one may exist. Moves between sites and conformers are taken to be faster than the step. One calculator jumped between all these structures, which is the likely cause of any warning on its trajectory's energy.", "known_errors": ["Against 15 barriers of small molecules on Ru, Rh, Ir and NiAl, derived from measurements (three are those of functionals that match molecular beams, one of them RPBE), the mean absolute error was 0.41 eV (46% of the mean size) in rev-vdW-DF2, 0.50 (55%) in r²SCAN+rVV10, 0.35 (39%) in optB88-vdW and 0.16 (18%) in RPBE. On average rev-vdW-DF2 put the 7 from the gas 0.56 eV (77%) too low, the 5 splittings on the surface 0.29 eV (31%) too low and the 3 recombinations 0.28 eV (22%) too high. In rev-vdW-DF2, 29 differences between them of over 0.2 eV (0.87 on average) were 58% off, and 86% had the right sign. So rev-vdW-DF2 missed our pass mark (0.2 eV and 25%, with differences under 50% off and 85% right in sign). RPBE met it. Trends between faces are barely tested. No measured case had a halogen, a precursor or a large ligand, or was on Mo or a silicide.", "In all 26 whole reactions that were checked against tabulated enthalpies (of metal halides, carbonyls and RuO₄), all four methods put the way from the gaseous precursor to the film too far uphill, by a mean 1.6 to 1.9 eV a molecule (47% to 57% of the mean size). Their spread doesn't show this error, and how it's shared among the steps is unknown.", "A random 162 steps were searched again on PET-MAD alone, about three times as hard and from another seed. In rev-vdW-DF2 its top was over 0.1 eV lower (about 14% of a typical barrier) in 24, and that much higher in 11. Only 10 of the lower ones were converged saddles that lead to the products, and those were at most 0.5 eV lower.", "As a test of the program alone, VASP made r²SCAN+rVV10 single points on the same structures for 1099 steps of smaller fragments without spin. Its barriers differed from our DFT code's by a mean 0.004 eV (0.6% of their mean size), and by at most 0.03."], "outcome": "The top is a saddle that was converged on DFT's forces, with a negative curvature along its mode. DFT relaxations from its two sides gave the structures before and after it. Those could stop at 0.05 eV/Å, so either may be a shelf and no true minimum.", "reaction_energy_eV": {"rev-vdW-DF2": 0.36, "r²SCAN+rVV10": 0.43, "optB88-vdW": 0.33, "RPBE": 0.1, "range": "0.33 eV, 108% of their mean size (0.10 eV without RPBE)", "signs": "agree"}, "in_rev-vdW-DF2": {"apart": {"MoH((CH3)3CN)2Cl*": "Mo to 4 Mo; N to 3 Mo (×2); Cl to 1 Mo; H to 2 Mo", "Mo((CH3)3CN)2Cl*": "Mo to 4 Mo; N to 1 Mo; N to 2 Mo; Cl to 2 Mo", "H*": "H to 3 Mo"}, "along_the_path": {"before": {"eV_against_the_top_on_the_structures_mesh": -0.18, "parting_Mo1–H31_Å": 1.9, "bonded": "Mo to 4 Mo; N to 2 Mo; N to 3 Mo; Cl to 1 Mo; H to 2 Mo"}, "top": {"eV_against_the_top_on_the_structures_mesh": 0.0, "parting_Mo1–H31_Å": 2.54, "bonded": "Mo to 4 Mo; N to 2 Mo; N to 3 Mo; Cl to 1 Mo; H to 2 Mo"}, "after": {"eV_against_the_top_on_the_structures_mesh": -0.02, "parting_Mo1–H31_Å": 2.87, "bonded": "Mo to 3 Mo; N to 2 Mo; N to 3 Mo; Cl to 1 Mo; H to 3 Mo"}}, "at_the_top": {"bonds_to_the_slab_Å": {"Mo1–Mo(s)": [2.48, 2.58, 2.69, 3.43], "N15–Mo(s)": [2.1, 2.19], "N29–Mo(s)": [2.1, 2.1, 2.15], "Cl30–Mo(s)": [2.54], "H31–Mo(s)": [1.91, 2.02]}, "own_bonds_Å": {"C2–C6": 1.54, "C6–C7": 1.54, "C6–C11": 1.53, "Mo1–N15": 2.09, "C6–N15": 1.5, "C16–C20": 1.53, "C20–C21": 1.53, "C20–C25": 1.53, "Mo1–H26": 2.15, "C20–N29": 1.49, "Mo1–Cl30": 2.52}, "bader_charge_e": -2.18, "bader_charges_e": {"Mo1": 0.7, "C2": -0.05, "C6": 0.33, "C7": 0.01, "C11": -0.03, "N15": -1.15, "C16": 0.0, "C20": 0.35, "C21": -0.0, "C25": -0.06, "N29": -1.22, "Cl30": -0.61}, "work_function_eV": {"clean": 4.84, "with_it": 3.8}, "d_band_centre_of_the_bonded_atoms_when_clean_eV": -0.2, "largest_move_of_a_slab_atom_Å": 0.15, "wavenumbers_cm-1": "424i 47 58 73 84 88 105 109 127 139 148 190 199 203 208 228 237 241 245 246 280 294 297 304 335 358 366 386 397 468 480 504 511 527 590 744 769 844 873 881 892 897 904 916 920 954 981 991 992 1027 1133 1137 1188 1192 1193 1217 1242 1274 1293 1327 1338 1358 1359 1390 1396 1412 1415 1425 1427 1434 1437 1437 1446 1461 1491 2626 2691 2837 2906 2911 2915 2924 2928 2938 2977 2978 2979 2983 2987 2988 2990 2996 3015", "structure_Å": "Mo1 0.00 0.00 2.01; C2 -1.29 -1.25 4.05; H3 -0.27 -0.86 4.25; H4 -1.96 -0.44 3.72; H5 -1.66 -1.60 5.03; C6 -1.26 -2.42 3.04; C7 -0.37 -3.54 3.60; H8 -0.36 -4.40 2.91; H9 0.67 -3.19 3.73; H10 -0.75 -3.88 4.58; C11 -2.68 -2.93 2.85; H12 -3.36 -2.14 2.47; H13 -3.11 -3.31 3.79; H14 -2.68 -3.82 2.17; N15 -0.65 -1.96 1.74; C16 2.39 4.04 3.36; H17 3.18 3.36 3.03; H18 2.62 5.05 2.97; H19 2.41 4.09 4.46; C20 1.01 3.58 2.86; C21 -0.07 4.55 3.34; H22 -1.07 4.23 3.00; H23 0.12 5.57 2.95; H24 -0.09 4.61 4.44; C25 0.73 2.18 3.43; H26 -0.28 1.87 3.02; H27 1.55 1.50 3.15; H28 0.63 2.17 4.52; N29 0.99 3.50 1.37; Cl30 2.27 -0.95 2.54; H31 -2.42 0.23 1.28; Mo(s) 1.59 -0.69 0.10; Mo(s) 0.57 1.81 0.11; Mo(s) -1.34 -0.74 0.05; Mo(s) -2.17 1.84 0.08; Mo(s) -0.26 -3.25 0.12; Mo(s) -0.38 4.43 0.07; Mo(s) 2.38 4.38 0.07"}}, "notes": ["Whatever has over nine atoms other than H is in a wider cell than the rest. Each energy is taken against its own cell's clean slab."], "doubts": ["Some of these results are doubtful; see the notes after them."], "notes_on_the_results": {"doubts": ["MoH((CH3)3CN)2Cl* has a ligand that touches its Mo only by another atom than the usual N, which is 3.47 Å away."]}, "run_times": ["a search for a fragment's poses with the learned potential PET-MAD (131 atoms): 1,771 s on 16 vCPUs (Intel Xeon).", "a search for a step's saddles with the learned potential PET-MAD (131 atoms): 1,885 s on 16 vCPUs (AMD EPYC).", "rev-vdW-DF2 search for a saddle and its ends in our DFT code, with the learned potential PET-MAD choosing the steps, 2 runs (131 atoms): 891 to 8,856 s each on 16 vCPUs (AMD EPYC, Intel Xeon).", "rev-vdW-DF2 relaxation of a slab in our DFT code (100 atoms): 112 s on 16 vCPUs (AMD EPYC).", "rev-vdW-DF2 single point on a slab in our DFT code, with a search for lower electronic states, 3 runs (100 to 131 atoms): 64 to 743 s each on 16 vCPUs (AMD EPYC).", "r²SCAN+rVV10 single point on a slab in our DFT code, with a search for lower electronic states, 2 runs (100 to 131 atoms): 253 to 411 s each on 16 vCPUs (AMD EPYC).", "optB88-vdW single point on a slab in our DFT code, with a search for lower electronic states, 2 runs (100 to 131 atoms): 78 to 516 s each on 16 vCPUs (AMD EPYC, Intel Xeon).", "RPBE single point on a slab in our DFT code, with a search for lower electronic states, 2 runs (100 to 131 atoms): 63 to 202 s each on 16 vCPUs (AMD EPYC, Intel Xeon).", "searches for saddles and their ends with a learned potential, and not DFT (131 atoms): 10 s on one shared H100.", "rev-vdW-DF2 force constants of an adsorbate by finite differences in our DFT code, 6 runs (131 atoms): 1,419 to 4,229 s each on 16 vCPUs (AMD EPYC, Intel Xeon)."]}